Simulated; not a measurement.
{"formula": "K6RhF12", "space_group": "P-1", "property": "orbital make-up of the electronic states", "method": {"name": "r²SCAN, with Löwdin's projections of the states", "program": "our DFT code", "known_error": "In our tests on 61 crystals, our DFT code and VASP agreed within 0.05 eV on a centre and 1 point on a share nine times in ten, but another choice of orbitals often changes a share by 10 to 60% of itself, and typically moves a centre by 0.1 eV, or by 0.3 for an early metal's d and 0.7 for a metal's p."}, "notes": ["Our DFT code projects the states on free atoms' orbitals, made orthogonal by Löwdin's method, and our own script averages over energy, so counts and shares are approximate.", "A shell's centre is the mean energy of the middle 80% of its filled states, over all its element's atoms, and its marks are the means around their 10% and 90% points. Its count includes its share of the bonds, so a formally empty shell has one too.", "What a shell has below the lowest energy that is counted, as in the 2s bands of N, O and F, is left out, so its count can be short.", "Energies are from the valence-band top, and states are counted down to −12 eV, or −17 for K 3p. A shell may have gaps between its marks, so its centre is a mean and needn't be a level. Weight in a distant band can pull a mark far out, and the centre too.", "The shares of the highest filled and the lowest empty state are means over any states that are degenerate with them. Those within 0.3 eV can differ, since a flatter band nearby can outweigh that state.", "The rest of the states lies in shells that aren't named, such as most elements' outer s, or in no orbital, as between the atoms. Most metals' empty p shells aren't projected on, so their neighbours' counts and shares take in part of that weight.", "The remaining notes are on the crystal's structure and ground state.", "r²SCAN can choose the wrong magnetic order, or give one to a crystal that really has none."], "caution": "The crystal's structure or ground state is in some doubt; see the notes after the results.", "values": {"filled_shells": {"K 3p": {"electrons_per_atom": 6.0, "centre_eV": -10.55, "lower_mark_eV": -10.7, "upper_mark_eV": -10.4}, "Rh 4d": {"electrons_per_atom": 6.6, "centre_eV": -3.21, "lower_mark_eV": -6.1, "upper_mark_eV": 0.0}, "F 2p": {"electrons_per_atom": 5.6, "centre_eV": -2.61, "lower_mark_eV": -5.0, "upper_mark_eV": -0.5}}, "shares_within_0.3_eV_of_the_valence_band_top_percent": {"Rh 4d": 57, "F 2p": 41, "the rest": 2}, "shares_within_0.3_eV_of_the_conduction_band_bottom_percent": {"F 2p": 62, "Rh 4d": 36, "the rest": 2}, "shares_of_the_highest_filled_state_percent": {"Rh 4d": 60, "F 2p": 38, "the rest": 2}, "shares_of_the_lowest_empty_state_percent": {"Rh 4d": 66, "F 2p": 31, "the rest": 2}, "other_spins_edge_below_the_valence_band_top_eV": 0.27, "other_spins_edge_above_the_conduction_band_bottom_eV": 2.26, "top_and_bottom_have_opposite_spins": false}, "structure": {"cell": {"a": 7.182, "b": 7.206, "c": 7.213, "alpha": 101.11, "beta": 93.07, "gamma": 105.15}, "sites": [["K", "2i", 0.1198, 0.536, 0.2776], ["K", "2i", 0.2694, 0.1714, 0.6415], ["K", "2i", 0.4724, 0.7472, 0.8072], ["Rh", "1a", 0, 0, 0], ["F", "2i", 0.041, 0.2508, 0.9362], ["F", "2i", 0.1125, 0.1234, 0.2539], ["F", "2i", 0.2079, 0.4839, 0.5994], ["F", "2i", 0.2564, 0.9872, 0.9299], ["F", "2i", 0.4021, 0.8702, 0.4864], ["F", "2i", 0.446, 0.5724, 0.1036]], "relaxed_in": "r²SCAN", "starting_structure": "a calculated one from the Alexandria database"}, "ground_state": {"method": "r²SCAN", "program": "our DFT code", "energy_above_hull_meV_per_atom": 37, "magnetic_order": "ferromagnetic", "kind_of_order_is_decided_in_this_method": false}, "notes_on_the_results": {"notes": ["The highest energy at which K 3p holds most of the states is −10.31 eV, and the next band begins 3.95 eV above that.", "The remaining notes are on the crystal's structure and ground state.", "The crystal's relaxation moved far from the starting structure.", "The crystal's relaxation began in space group R-3 with 19 atoms in the primitive cell, and didn't keep that symmetry.", "The magnetic order is undecided, since the lowest states are too close to rank with confidence.", "Without a U, the gap in r²SCAN of a compound with moments on an open d shell can be several times too narrow.", "The ground state leaves out spin–orbit coupling, which is strong on Rh, and can change or remove the moments, and with them the order and any gap."]}, "run_times": {"this_property": ["Our DFT code, r²SCAN single point with density of states (19 atoms, 100 k-points, 8×8×8 k-mesh for the density of states, spin-polarised): 2.9 min on 16 vCPUs (Intel Xeon)."]}}